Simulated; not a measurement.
{"formula": "CaCuCmO3Cl", "space_group": "P4/nmm", "property": "effective masses", "method": {"name": "r²SCAN without spin–orbit coupling or phonons, as the bare bands' conductivity masses, averaged over each edge's carriers at 300 K", "program": "The DFT code and BoltzTraP2 26.3.1"}, "notes": ["A carrier's mass is the harmonic mean over directions.", "The distance to the next band is the least at one k-point, among the states within 0.1 eV of the edge.", "The masses are averaged over magnetic domains.", "The moments are held in their order, which a real crystal may have lost at 300 K. Another order, even of nearly the same energy, can halve or double a heavy mass.", "Values are capped at 50 mₑ. A heavier mass is only rough, and the interpolation's noise can make it far too light.", "In reality an actinide's 5f bands are much changed by spin–orbit coupling and by correlation, which are left out, so the figures for any edge that is made of them are only a rough guide.", "The remaining notes are on the crystal's structure and ground state.", "Nearly all the compounds of Cm from which the hull is built are copies of like elements' compounds, so a missing competing phase is likelier than usual.", "r²SCAN binds monovalent Cu in oxides too weakly against divalent Cu and the metal, by about 0.1 eV for each Cu atom in our test against measurement. So it makes Cu₂O unstable against CuO and Cu, though the real one is stable. r²SCAN binds monovalent Cu in halides too weakly against divalent Cu and the metal, by 0.3 to 0.5 eV for each Cu atom in our tests against measurement. So it makes the real CuCl, CuBr and CuI unstable, and halides with less Cu too stable.", "The ground state's band edges weren't searched for again with spin–orbit coupling, so its gap with that may be too wide. The ground state's two gaps alone don't show whether spin–orbit coupling has inverted the bands.", "With spin–orbit coupling a gap in r²SCAN is usually too narrow, unless the bands are inverted, so it needn't be nearer the real one than the gap without.", "r²SCAN can choose the wrong magnetic order, or give one to a crystal that really has none."], "caution": "Some of these results are doubtful; see the notes after them.", "structure": {"origin_choice": 2, "cell": {"a": 3.891, "c": 13.596}, "sites": [["Ca", "2c", 0.25, 0.25, 0.3382], ["Cu", "2c", 0.25, 0.25, 0.7757], ["Cm", "2c", 0.25, 0.25, 0.0911], ["O", "2a", 0.75, 0.25, 0], ["O", "4f", 0.75, 0.25, 0.2271], ["Cl", "2c", 0.25, 0.25, 0.5756]], "relaxed_in": "r²SCAN", "starting_structure": "a guess, made by putting other elements into another crystal's structure, with its cell estimated from like compounds, by learned potentials and a fit to DFT's volumes"}, "values": {"electron_mass_mₑ": 1.1, "electron_masses_by_direction_mₑ": {"in the ab plane": 0.73, "along c": "over 50"}, "electron_density_of_states_mass_mₑ": 2.7, "effective_density_of_conduction_states_at_300_K_per_cm3": 1.1e+20, "distance_to_the_next_conduction_band_of_its_spin_eV": 0.0, "hole_mass_mₑ": 8.3, "hole_masses_by_direction_mₑ": {"in the ab plane": 5.5, "along c": "over 50"}, "hole_density_of_states_mass_mₑ": 7.4, "effective_density_of_valence_states_at_300_K_per_cm3": 5e+20, "distance_to_the_next_valence_band_of_its_spin_eV": 0.0}, "ground_state": {"method": "r²SCAN", "program": "dft", "energy_above_hull_meV_per_atom": 11, "magnetic_order": "antiferromagnetic"}, "notes_on_the_results": {"notes": ["Spin–orbit coupling, which is left out, takes much of r²SCAN's gap, so the real masses may be far from these, and even several times lighter.", "Electrons: 0.73 mₑ in the ab plane and 900 along c, with a harmonic mean of 1.10. Their density-of-states mass, with all bands and valleys, is 2.69 mₑ. Two bands of one spin meet at the edge, to within 5 meV.", "Holes: 5.51 mₑ in the ab plane and 3900 along c, with a harmonic mean of 8.26. Their density-of-states mass, with all bands and valleys, is 7.39 mₑ. At the edge's own wavevector, the next band of its spin lies 0.07 eV lower. Among the states within 0.1 eV of the edge, that vertical distance falls to zero.", "The gap of these bands, 0.34 eV, is well under HSE06's, 2.53, so their edges may be other states than the real ones, or have other shapes.", "The magnetic cell is twice as large as the crystal's primitive cell. That folds the bands, so the next band can be the same one, brought from another wavevector.", "The remaining notes are on the crystal's structure and ground state.", "Without a U, the gap in r²SCAN of a compound with moments on an open d shell can be several times too narrow."], "on_the_method": {"known_error": "We have no test on magnets or on bands as narrow as its holes', whose masses depend strongly on the functional, and whose real carriers often hop as small polarons."}}, "run_times": {"this_property": ["r²SCAN single point with band energies, 7 runs (28 atoms, 100 k-points, spin-polarised): from 47 s (bands at 38 k-points) to 3.8 min (bands at 160 k-points) on 16 vCPUs, summing to 16 min.", "BoltzTraP2, band interpolation and Boltzmann transport (28 atoms, 14 bands, 422 irreducible k-points): 6 s on 4 vCPUs (AMD EPYC).", "Together these used 4.2 vCPU-hours."]}}